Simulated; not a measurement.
{"formula": "Ba6Ti5OS15", "space_group": "C222_1", "property": "refractive index and optical absorption", "method": {"name": "r²SCAN by independent particles, moved to HSE06's gap, without excitons, local fields, phonons or spin–orbit coupling", "program": "dft", "known_error": "In our tests on 54 crystals with direct gaps over 1.2 eV, it missed the refractive index measured below the gap by 3% on average, while Abbe numbers were about a quarter too high, and absorption near the edge was often only half the measured."}, "notes": ["The onsets share the error of HSE06's gap. In our tests on 150 semiconductors to which it gave 1 to 4 eV, HSE06 missed the measured gap by 0.3 eV on average, and was up to about 1 eV too narrow in ionic ones."], "caution": "Some of these results are doubtful; see the notes after them.", "values": {"refractive_index_at_long_wavelengths": 2.77, "electronic_permittivity": 7.68, "refractive_index_at_589_nm": 3.36, "refractive_index_at_589_nm_by_polarisation": {"along a": 3.1, "along b": 3.49, "along c": 3.48}, "birefringence_at_long_wavelengths": 0.136, "birefringence_at_589_nm": 0.398, "abbe_number": null, "onset_of_direct_absorption_at_1_per_μm_eV": 1.57, "onset_above_band_gap_eV": 0.07, "onset_of_direct_absorption_at_10_per_μm_eV": 2.06, "direct_absorption_at_589_nm_per_μm": 12, "efficiency_of_an_ideal_solar_cell_0.5_μm_thick_by_direct_absorption_percent": 29.4}, "structure": {"cell": {"a": 6.742, "b": 15.74, "c": 23.926}, "sites": [["Ba", "8c", 0.1954, 0.1444, 0.0172], ["Ba", "8c", 0.2042, 0.3914, 0.836], ["Ba", "8c", 0.2179, 0.0986, 0.8223], ["Ti", "4a", 0.6715, 0, 0], ["Ti", "8c", 0.1915, 0.2431, 0.1955], ["Ti", "8c", 0.2346, 0.3713, 0.0948], ["O", "4b", 0, 0.2562, 0.25], ["S", "4b", 0, 0.7561, 0.25], ["S", "8c", 0.0253, 0.2615, 0.3837], ["S", "8c", 0.0469, 0.2365, 0.6096], ["S", "8c", 0.0509, 0.0139, 0.5726], ["S", "8c", 0.0497, 0.4832, 0.4264], ["S", "8c", 0.1986, 0.347, 0.994], ["S", "8c", 0.2082, 0.0993, 0.1966], ["S", "8c", 0.2125, 0.4118, 0.1911]], "relaxed_in": "r²SCAN", "starting_structure": "a calculated one from the Materials Project"}, "ground_state": {"method": "r²SCAN", "program": "dft", "energy_above_hull_meV_per_atom": 0, "magnetic_order": "none"}, "notes_on_the_results": {"notes": ["Every transition is moved up by 0.58 eV, which makes the least direct gap 1.50 eV, as in HSE06. That is also its band gap.", "The transition across r²SCAN's least direct gap, at Γ, is weak: its Kane energy 2|p|²/m is 0.02 eV, as a mean over polarisations (0.00 along a, 0.00 along b and 0.06 along c). The first transition at that point whose mean Kane energy is 1 eV or more lies 1.22 eV higher.", "Some polarisation reaches 1 per μm at 1.55 eV, and at 1.68 eV all of them do, a spread of 0.13 eV. By axis, it is first reached at 1.55 eV along a, 1.68 eV along b and 1.62 eV along c.", "Up to 8 eV, the mean ε₂, smoothed, has peaks of 6.8 at 2.9 eV, 6.1 at 4.6 eV and 6.6 at 6.7 eV.", "Light of 589 nm lies above the direct gap, so the index there is the real part of a complex one, which we haven't tested and which can change fast with the wavelength. The mean index rises by 0.0419 from 656 to 486 nm, for an Abbe number of 56.3, which doesn't count, since the crystal absorbs at or near those wavelengths.", "Sunlight (AM1.5G) offers 29.1 mA/cm² above the band gap of 1.50 eV, of which a film 500 nm thick on a mirror, with no reflection at its front, absorbs 26.7. With only the radiative loss of a perfect absorber with that gap, a film's efficiency would be 29.4%.", "The remaining notes are on the crystal's structure and ground state.", "At its size, the gap in r²SCAN is typically 20 to 40% too narrow, by our tests, and can be under half the real one."]}, "run_times": {"this_property": ["HSE06 single point with band energies (54 atoms, 9 k-points, bands at 5 k-points): 2.1 min on 32 vCPUs (AMD EPYC).", "r²SCAN single point with independent-particle optics, 2 runs (54 atoms, 40 k-points): 3.0 min (1 k-point for the optics, 188 empty bands) and 1.8 h (343 empty bands) on 16 vCPUs (AMD EPYC).", "Together these used 30 vCPU-hours."]}}